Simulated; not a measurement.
{"formula": "MnCo2", "space_group": "P-3m1", "property": "magnetic moments under pressure", "method": {"name": "r²SCAN, from cells of slightly less and more volume with the shape and atoms relaxed, at 0 K", "program": "dft", "known_error": "In our tests of r²SCAN on three strongly magnetic metals, the net moment's fall with pressure was within 12% of the measured one in two of them, but three times too small in YFe₂, and in 29 crystals whose d ln m/d ln V was 1 or more, another meta-GGA found no magnetic order in half, and typically differed by a factor of two in the rest."}, "notes": ["r²SCAN can give V, Cr or Mn moments that are too large, or that the real metal lacks, and may then make it far too soft. In one test, on ten metals in which a third or more of the atoms were of those elements and had at least 1 μB, three bulk moduli were 24 to 43% below the measured ones, and the rest within 18%.", "The remaining notes are on the crystal's structure and ground state.", "r²SCAN puts the magnetic metals Cr, Fe and Co too low in energy beside many of their compounds, so one that has been made can seem unstable, most of all where that element is among its competing phases.", "r²SCAN can give a metal moments that are too large, or that the real one lacks, and can choose the wrong order.", "r²SCAN's large moments on Mn made several metals' volumes over 5% too large in our tests."], "caution": "The crystal's structure or ground state is in some doubt; see the notes after the results.", "structure": {"cell": {"a": 4.022, "c": 2.535}, "sites": [["Mn", "1a", 0, 0, 0], ["Co", "2d", "1/3", "2/3", 0.3563]], "relaxed_in": "r²SCAN", "starting_structure": "a calculated one from the Alexandria database"}, "values": {"log_moment_slope_with_log_volume": 0.45, "hydrostatic_bulk_modulus_GPa": 161}, "ground_state": {"method": "r²SCAN", "program": "dft", "energy_above_hull_meV_per_atom": 108, "magnetic_order": "ferromagnetic"}, "notes_on_the_results": {"notes": ["With 2% less and more volume (steps of 0.02 in ln V), and the shape and atoms relaxed, in the same magnetic order, the pressure changes by +3.42 and −3.01 GPa, which is a bulk modulus of 161 GPa. Each 1% of volume changes a by 0.32% and c by 0.35%.", "The integral of the spin density's size, which is 2.64 μB per atom, changes by −0.88% when squeezed and by +0.92% when stretched, so d ln m/d ln V is 0.45. The net moment changes by −0.052 and +0.060 μB per formula unit.", "The remaining notes are on the crystal's structure and ground state.", "The crystal lies 108 meV per atom above another structure of this formula, one from our own calculations in space group Cmmm."]}, "run_times": {"this_property": ["r²SCAN relaxation in a fixed cell, 5 runs (3 atoms, 6,561 k-points, spin-polarised): from 13 s (1 step) to 25 s (3 steps) on 16 vCPUs (AMD EPYC), summing to 98 s."]}}